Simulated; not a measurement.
{"formula": "CeAg3F7", "space_group": "Cm", "property": "refractive index and optical absorption", "method": {"name": "r²SCAN by independent particles, moved to HSE06's gap, without excitons, local fields, phonons or spin–orbit coupling", "program": "dft", "known_error": "In our tests on 54 crystals with direct gaps over 1.2 eV, it missed the refractive index measured below the gap by 3% on average, while Abbe numbers were about a quarter too high, and absorption near the edge was often only half the measured."}, "notes": ["The onsets share the error of HSE06's gap. In our three tests on gaps that end in an empty f level, HSE06 without spin–orbit coupling lay 0 to 1.1 eV above the measured optical gap.", "Coordinates of k are in the reciprocal axes of the conventional cell.", "The remaining notes are on the crystal's structure and ground state.", "r²SCAN puts Cu's and Ag's filled d levels too high, so such a compound's gap is typically 1 to 2 eV too narrow, and can close."], "caution": "Some of these results are doubtful; see the notes after them.", "structure": {"cell": {"a": 8.184, "b": 7.814, "c": 6.959, "beta": 126.8}, "sites": [["Ag", "2a", 0, 0, 0], ["Ag", "4b", 0.0072, 0.235, 0.5058], ["Ce", "2a", 0.5201, 0, 0.978], ["F", "2a", 0.2075, 0, 0.8783], ["F", "2a", 0.6185, 0, 0.7363], ["F", "2a", 0.8673, 0, 0.2271], ["F", "4b", 0.0959, 0.2953, 0.2379], ["F", "4b", 0.3846, 0.2317, 0.7461]], "relaxed_in": "r²SCAN", "starting_structure": "a calculated one from the Alexandria database"}, "values": {"refractive_index_at_long_wavelengths": 1.78, "electronic_permittivity": 3.18, "refractive_index_at_589_nm": 1.96, "refractive_index_at_589_nm_by_polarisation": {"at 57° from c": 1.92, "along b": 1.92, "at 20° from a": 2.03}, "birefringence_at_long_wavelengths": 0.054, "birefringence_at_589_nm": 0.117, "abbe_number": null, "onset_of_direct_absorption_at_1_per_μm_eV": 2.43, "onset_above_band_gap_eV": 0.01, "onset_of_direct_absorption_at_10_per_μm_eV": 2.6, "direct_absorption_at_589_nm_per_μm": 0, "efficiency_of_an_ideal_solar_cell_0.5_μm_thick_by_direct_absorption_percent": 13.5}, "ground_state": {"method": "r²SCAN", "program": "dft", "energy_above_hull_meV_per_atom": 35, "magnetic_order": "none"}, "notes_on_the_results": {"notes": ["Every transition is moved up by 1.51 eV, which makes the least direct gap 2.43 eV, as in HSE06. That is also its band gap, to within 0.02 eV.", "The transition across r²SCAN's least direct gap, at a point near k = (0, 0.54, 0), is forbidden or nearly so: its Kane energy 2|p|²/m is under 0.01 eV. No transition at that point up to 3.0 eV higher has a mean Kane energy of 1 eV.", "The polarisations' onsets lie close together: their spread, from where one reaches 1 per μm to where all do, is 0.08 eV.", "Up to 9 eV, the mean ε₂, smoothed by 0.1 eV, has peaks of 2.9 at 3.0 eV, 1.3 at 5.9 eV and 1.5 at 7.9 eV.", "The mean index rises by 0.4805 from 656 to 486 nm, for an Abbe number of 2.0, which doesn't count, since the crystal absorbs at or near those wavelengths.", "Sunlight (AM1.5G) offers 7.3 mA/cm² above the band gap of 2.42 eV, of which a film 500 nm thick on a mirror, with no reflection at its front, absorbs 6.9. With only the radiative loss of a perfect absorber with that gap, a film's efficiency would be 13.5%. That is as uncertain as the absorption near the edge.", "The shift exceeds the gap that it corrects, so the strength of the absorption near the edge is uncertain. r²SCAN misplaces the f levels of Ce, so the transitions from or to them are unreliable.", "Spin–orbit coupling, which is left out, narrows the least direct gap by 0.22 eV, and may move the onsets by as much."]}, "run_times": {"this_property": ["HSE06 single point with band energies (11 atoms, 80 k-points, bands at 4 k-points): 3.6 min on 16 vCPUs (Intel Xeon).", "r²SCAN single point with independent-particle optics (11 atoms, 200 k-points, 108 bands, k·p interpolation between the k-points): 2.3 min on 4 vCPUs (Intel Xeon).", "r²SCAN single point with independent-particle optics (11 atoms, 200 k-points, 1 k-point for the optics, 28 empty bands): 1.9 min on 4 vCPUs (Intel Xeon).", "Together these used 75 vCPU-minutes."]}}